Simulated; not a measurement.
{"formula": "PtSe2", "space_group": "R-3m", "property": "surface energy and band edges", "of": {"face": "(0 0 0 1)", "termination": "Se, with Pt at 1.32 Å, Se at 2.62 Å and Se at 5.36 Å beneath it as cut"}, "method": {"name": "r²SCAN+rVV10 on a slab, with HSE06 for the band edges that are marked so", "program": "dft", "known_error": "In our tests on ten faces, ionisation energies were on average 0.4 eV off in HSE06 and 0.8 in r²SCAN, and up to 1.1 and 1.7 too low (MgO), and seven faces' affinities 0.3 and 0.4 eV off on average, and up to 0.9 and 1.2; the surface energy is untested."}, "notes": ["Layers, chains or molecules can stay where the learned potential left them, with forces under the limit, so the outer atoms' moves are unsure.", "The cut breaks no bond between nearest neighbours.", "The slab is bare and stoichiometric. A learned potential (PET-OMat) chose its cut and starting positions, from which r²SCAN+rVV10 relaxed it, with its middle held. A reconstruction may have been missed.", "The values leave out spin–orbit coupling."], "caution": "The crystal's structure or ground state is in some doubt; see the notes after the results.", "structure": {"cell": {"a": 3.708, "c": 33.216}, "sites": [["Pt", "6c", 0, 0, 0.0804], ["Se", "6c", 0, 0, 0.2132], ["Se", "6c", 0, 0, 0.3745]], "relaxed_in": "r²SCAN+rVV10", "starting_structure": "a calculated one from the Open Quantum Materials Database", "slab": {"atoms": 12, "thickness_A": 22.1, "surface_cell": {"a": 3.71, "b": 3.71, "gamma": 120.0}}}, "values": {"surface_energy_J_per_m2": 0.18, "cleavage_energy_meV_per_A2": 22.6, "ionisation_energy_eV": 5.07, "electron_affinity_eV": 4.89, "ionisation_energy_hse06_eV": 5.08, "electron_affinity_hse06_eV": 4.65, "gap_at_face_eV": 0.18, "tensile_surface_stress_averaged_over_directions_N_per_m": 0.1, "outer_atoms_move_out_from_slab_middle_A": {"Se": -0.02}}, "ground_state": {"method": "r²SCAN+rVV10", "program": "dft", "energy_above_hull_meV_per_atom": 5, "magnetic_order": "none"}, "notes_on_the_results": {"notes": ["Another cut of this face gives 0.19 J/m².", "The remaining notes are on the crystal's structure and ground state.", "The crystal lies 5 meV per atom above another structure of this formula, a measured one (COD 1539198) in space group P-3m1.", "In r²SCAN+rVV10, a gap as narrow as this crystal's is often half the real one, or less."]}, "run_times": {"this_property": ["The learned potential PET-OMat, first guess at the structure, which DFT may not use (6 atoms): 8 s on 4 vCPUs (Intel Xeon).", "The learned potential PET-OMat, screening and relaxations of candidate slabs (at most 128 atoms, 14 faces): 2.0 min on 16 vCPUs (Intel Xeon).", "r²SCAN+rVV10 relaxation in a fixed cell, 2 runs (6 atoms, 36 k-points, cell with vacuum, 4 steps): 5 to 6 s each on 4 vCPUs (AMD EPYC).", "r²SCAN+rVV10 relaxation in a fixed cell, 2 runs (12 atoms, 36 k-points, cell with vacuum, 2 steps): 7 s each on 16 vCPUs (AMD EPYC).", "r²SCAN+rVV10 single point, 7 runs: from 4 s (6 atoms, 64 k-points, cell with vacuum) to 13 s (6 atoms, 256 k-points) on 4 vCPUs (AMD EPYC), summing to 51 s.", "r²SCAN+rVV10 single point with band energies, 4 runs: from 4 s (6 atoms, 121 k-points, bands at 1 k-point) to 14 s (12 atoms, 64 k-points, bands at 16 k-points, cell with vacuum) on 4 vCPUs (AMD EPYC), summing to 39 s.", "HSE06 single point with band energies (6 atoms, 121 k-points, bands at 3 k-points): 16 s on 16 vCPUs (AMD EPYC).", "HSE06 single point, 3 runs (6 atoms): from 11 s (25 k-points, cell with vacuum) to 25 s (121 k-points) on 16 vCPUs (AMD EPYC), summing to 50 s.", "Together these used 60 vCPU-minutes.", "These runs were for 2 cuts of its faces together."]}}